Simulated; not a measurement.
{"material": "amorphous Ga₀.₈Ta₀.₂O₁.₇ on monolayer WS₂", "family": "amorphous insulators on monolayer channels", "design": {"channel": "WS2", "host": "Ga", "guest": "Ta", "share": 0.2, "nitrogen": 0}, "what": "one cell of amorphous Ga₀.₈Ta₀.₂O₁.₇", "formula": "Ga35Ta9O75", "method": "Quenched from the melt with the learned potential PET-MAD, which also gave the vibrations, and relaxed with its cell in r²SCAN (our DFT code). The gap with vibrations is from one snapshot, so its difference from the gap at rest is noisy. A gap is at Γ. It passes over one filled level for every 20 anions, and up to as many empty ones that are spread over fewer than ten atoms. The optical permittivity is from r²SCAN in VASP.", "check_against_measurements": {"summary": "This method failed its check, against 20 barriers for holes by photoemission on MoS₂ and WS₂ of one or more layers. A change of insulator was 1.31 eV off (root mean square), where 0.5 was allowed and predicting no change gives 1.28. The values were 1.0 eV off, and the worst, one each of TiO₂ and ZnO, 2.5 eV. Three changes of channel on silica were 0.95 eV off, against 0.57. Six conduction edges by internal photoemission were from 0.4 eV too low to 1.4 eV too high. These figures are from before hydrogen was tethered to the anions in the melt. The channel's gap, which the barrier for electrons subtracts, is unchecked, as are the density, the permittivity and the bonds.", "properties": {}}, "caveats": ["By our own rule, a cell is partly crystallised if its cations' strongest Bragg peak is over half a perfect crystal's. Glassy ones have 0.15 to 0.4 of it, and some lie between.", "The hybrid's gaps of these glasses can miss those of real films by about 2 eV either way. Silica's is 9.9 eV against a measured 8.9 (Afanas'ev and Stesmans, 2000)."], "quench_ps": 15.3, "partly_crystallised": false, "density_g_cm3": 5.515, "optical_permittivity_zz": 3.4, "gap_ev": {"r2scan": 3.467, "hse06": 4.619, "dielectric_dependent_pbe0": 5.817, "dielectric_dependent_pbe0_with_vibrations": 5.526}, "cations": {"Ga": {"anions_around": 4.343, "median_bond_angstrom": 1.877}, "Ta": {"anions_around": 5.667, "median_bond_angstrom": 1.954}}, "largest_force_left_ev_angstrom": 0.034, "structure_from_learned_potential": {"lattice_angstrom": [[11.644, 0.0, 0.0], [0.0, 11.644, 0.0], [0.0, 0.0, 11.644]], "sites_fractional": [["Ga", 0.1334, 0.4549, 0.6571], ["O", 0.4577, 0.4887, 0.6715], ["Ga", 0.6445, 0.1964, 0.685], ["O", 0.6782, 0.3531, 0.6427], ["O", 0.6694, 0.8239, 0.7889], ["O", 0.2304, 0.7273, 0.9665], ["O", 0.4812, 0.2132, 0.2407], ["Ga", 0.5406, 0.2814, 0.944], ["O", 0.6407, 0.1971, 0.0337], ["Ga", 0.7642, 0.7161, 0.1142], ["O", 0.3397, 0.7216, 0.7325], ["O", 0.2628, 0.1821, 0.8541], ["O", 0.0644, 0.7272, 0.1317], ["O", 0.5104, 0.8483, 0.5872], ["Ta", 0.532, 0.6401, 0.2808], ["O", 0.6504, 0.9586, 0.3932], ["O", 0.7445, 0.7208, 0.9587], ["O", 0.4281, 0.007, 0.4092], ["O", 0.7513, 0.1581, 0.8076], ["O", 0.5468, 0.5412, 0.4241], ["O", 0.8126, 0.4835, 0.4692], ["O", 0.5406, 0.6193, 0.8164], ["O", 0.3857, 0.0307, 0.697], ["O", 0.4012, 0.0972, 0.0275], ["O", 0.5894, 0.4066, 0.8709], ["Ga", 0.3794, 0.5686, 0.7958], ["Ta", 0.9993, 0.638, 0.2416], ["O", 0.8728, 0.9969, 0.4445], ["Ga", 0.2029, 0.9469, 0.1753], ["Ga", 0.3501, 0.732, 0.068], ["Ta", 0.2562, 0.0283, 0.421], ["O", 0.0416, 0.4895, 0.1991], ["Ga", 0.7706, 0.3376, 0.4948], ["O", 0.1143, 0.3106, 0.5748], ["O", 0.6836, 0.7073, 0.3753], ["O", 0.5185, 0.1963, 0.8085], ["Ga", 0.6832, 0.0799, 0.928], ["Ga", 0.0405, 0.7612, 0.6752], ["O", 0.2396, 0.4716, 0.5318], ["O", 0.8981, 0.246, 0.4368], ["O", 0.2756, 0.0694, 0.2558], ["Ga", 0.6991, 0.5847, 0.4739], ["Ga", 0.2636, 0.8154, 0.835], ["O", 0.1102, 0.8172, 0.8044], ["Ga", 0.6651, 0.1188, 0.4395], ["O", 0.9634, 0.2581, 0.193], ["O", 0.4231, 0.3213, 0.039], ["O", 0.0332, 0.8544, 0.5498], ["Ga", 0.6478, 0.7837, 0.6401], ["O", 0.1583, 0.3097, 0.3275], ["Ga", 0.3469, 0.1771, 0.1504], ["O", 0.3431, 0.657, 0.493], ["O", 0.8474, 0.6159, 0.1965], ["O", 0.9021, 0.7145, 0.7404], ["Ga", 0.4124, 0.5053, 0.5212], ["Ga", 0.5146, 0.3416, 0.3363], ["Ga", 0.0176, 0.1929, 0.5353], ["Ga", 0.8266, 0.8189, 0.8422], ["Ga", 0.1148, 0.4777, 0.8931], ["Ga", 0.4666, 0.0043, 0.567], ["O", 0.0997, 0.6493, 0.3694], ["O", 0.8144, 0.0389, 0.006], ["Ga", 0.8429, 0.9984, 0.6071], ["Ga", 0.1874, 0.6187, 0.487], ["Ga", 0.9188, 0.5686, 0.8002], ["O", 0.643, 0.2867, 0.4122], ["O", 0.0884, 0.0718, 0.449], ["O", 0.7534, 0.1313, 0.5751], ["O", 0.7678, 0.8519, 0.5654], ["O", 0.4717, 0.7804, 0.3214], ["O", 0.2861, 0.166, 0.4896], ["O", 0.0203, 0.6027, 0.9236], ["O", 0.553, 0.9961, 0.9099], ["O", 0.3896, 0.6287, 0.1804], ["O", 0.2564, 0.4308, 0.1599], ["O", 0.3772, 0.5513, 0.9617], ["O", 0.2345, 0.4873, 0.7873], ["O", 0.7308, 0.1376, 0.2801], ["O", 0.862, 0.956, 0.7641], ["Ga", 0.5195, 0.9265, 0.3096], ["O", 0.5552, 0.9862, 0.1678], ["Ta", 0.3916, 0.4694, 0.1005], ["Ta", 0.1014, 0.3376, 0.1818], ["Ta", 0.92, 0.9559, 0.0914], ["O", 0.8123, 0.8588, 0.1603], ["O", 0.9631, 0.1102, 0.6554], ["Ta", 0.6303, 0.4901, 0.743], ["Ta", 0.3898, 0.0849, 0.8444], ["O", 0.0128, 0.4453, 0.7627], ["O", 0.3939, 0.3725, 0.4314], ["O", 0.1567, 0.9017, 0.3253], ["O", 0.9351, 0.8397, 0.9632], ["O", 0.916, 0.7912, 0.3477], ["O", 0.1021, 0.3621, 0.9932], ["O", 0.4842, 0.7869, 0.998], ["O", 0.1963, 0.2101, 0.1047], ["O", 0.6205, 0.6676, 0.1559], ["Ga", 0.0694, 0.7524, 0.9681], ["Ga", 0.1412, 0.2092, 0.9501], ["O", 0.5121, 0.4595, 0.2226], ["O", 0.6569, 0.6257, 0.6205], ["Ta", 0.0095, 0.9146, 0.4046], ["O", 0.7739, 0.5199, 0.8006], ["Ga", 0.5966, 0.737, 0.9025], ["O", 0.0894, 0.9477, 0.0724], ["Ga", 0.2401, 0.3176, 0.463], ["Ga", 0.8884, 0.1636, 0.2941], ["Ga", 0.7659, 0.8449, 0.403], ["Ga", 0.9121, 0.1054, 0.8073], ["O", 0.5492, 0.1345, 0.5627], ["O", 0.1033, 0.6243, 0.6211], ["O", 0.3378, 0.8763, 0.1358], ["O", 0.2782, 0.9062, 0.5338], ["Ga", 0.4599, 0.9447, 0.0383], ["O", 0.3312, 0.9384, 0.8977], ["O", 0.9544, 0.0234, 0.2436], ["Ga", 0.6111, 0.1376, 0.1772], ["Ga", 0.3654, 0.783, 0.5848], ["O", 0.0103, 0.1348, 0.92]]}, "structure_after_r2scan": {"lattice_angstrom": [[11.606, -0.114, -0.172], [-0.114, 11.822, -0.082], [-0.172, -0.082, 11.565]], "sites_fractional": [["Ga", 0.1172, 0.4518, 0.6438], ["O", 0.4356, 0.4943, 0.6724], ["Ga", 0.6773, 0.2063, 0.6766], ["O", 0.6203, 0.3488, 0.6805], ["O", 0.6647, 0.8187, 0.7825], ["O", 0.231, 0.7353, 0.9574], ["O", 0.4899, 0.2236, 0.2542], ["Ga", 0.5421, 0.2945, 0.9692], ["O", 0.6477, 0.2054, 0.0534], ["Ga", 0.7604, 0.724, 0.1153], ["O", 0.325, 0.7221, 0.7236], ["O", 0.2729, 0.1811, 0.8476], ["O", 0.0733, 0.7174, 0.1157], ["O", 0.5121, 0.8312, 0.5862], ["Ta", 0.5273, 0.6467, 0.2846], ["O", 0.6699, 0.9384, 0.3855], ["O", 0.7363, 0.7257, 0.9594], ["O", 0.4449, 0.0116, 0.4281], ["O", 0.761, 0.1618, 0.8086], ["O", 0.5191, 0.5585, 0.429], ["O", 0.832, 0.4869, 0.5116], ["O", 0.5215, 0.6267, 0.8205], ["O", 0.4199, 0.0541, 0.6897], ["O", 0.4012, 0.0936, 0.0325], ["O", 0.5642, 0.4299, 0.9066], ["Ga", 0.3601, 0.574, 0.7908], ["Ta", 0.0056, 0.6165, 0.2113], ["O", 0.8723, 0.0165, 0.4673], ["Ga", 0.2113, 0.9535, 0.185], ["Ga", 0.3457, 0.7425, 0.0675], ["Ta", 0.2668, 0.034, 0.4339], ["O", 0.0277, 0.4697, 0.164], ["Ga", 0.8036, 0.3442, 0.4621], ["O", 0.1149, 0.3031, 0.5758], ["O", 0.6844, 0.676, 0.3813], ["O", 0.5344, 0.1942, 0.8471], ["Ga", 0.6764, 0.0991, 0.9296], ["Ga", 0.0254, 0.7504, 0.6646], ["O", 0.2226, 0.4711, 0.517], ["O", 0.9314, 0.2546, 0.4133], ["O", 0.2871, 0.0737, 0.2675], ["Ga", 0.6877, 0.544, 0.4772], ["Ga", 0.2558, 0.8189, 0.8245], ["O", 0.1003, 0.8051, 0.7965], ["Ga", 0.7265, 0.082, 0.4546], ["O", 0.9655, 0.2435, 0.1641], ["O", 0.4153, 0.3197, 0.0587], ["O", 0.0123, 0.869, 0.5611], ["Ga", 0.6484, 0.7592, 0.6372], ["O", 0.1569, 0.3039, 0.3173], ["Ga", 0.3574, 0.1828, 0.1533], ["O", 0.323, 0.6599, 0.4858], ["O", 0.8485, 0.6231, 0.1908], ["O", 0.8911, 0.7051, 0.7398], ["Ga", 0.3952, 0.51, 0.519], ["Ga", 0.5154, 0.3643, 0.3346], ["Ga", 0.0144, 0.1851, 0.5398], ["Ga", 0.8198, 0.8098, 0.8432], ["Ga", 0.1023, 0.4658, 0.8807], ["Ga", 0.5028, 0.9891, 0.5793], ["O", 0.0815, 0.6364, 0.3533], ["O", 0.8157, 0.0427, 0.9979], ["Ga", 0.8849, 0.9524, 0.6173], ["Ga", 0.1709, 0.6151, 0.4759], ["Ga", 0.9015, 0.5563, 0.7878], ["O", 0.6625, 0.3922, 0.3926], ["O", 0.097, 0.0708, 0.4612], ["O", 0.7623, 0.2198, 0.5433], ["O", 0.7723, 0.8301, 0.5678], ["O", 0.4696, 0.7855, 0.3283], ["O", 0.2947, 0.1733, 0.4965], ["O", 0.0121, 0.5904, 0.9143], ["O", 0.5592, 0.9929, 0.9191], ["O", 0.3832, 0.635, 0.1725], ["O", 0.2476, 0.4369, 0.159], ["O", 0.3512, 0.5432, 0.9532], ["O", 0.2157, 0.4902, 0.7736], ["O", 0.7369, 0.1528, 0.3023], ["O", 0.8641, 0.9459, 0.7727], ["Ga", 0.5236, 0.929, 0.3196], ["O", 0.5569, 0.9969, 0.1819], ["Ta", 0.3805, 0.4766, 0.0949], ["Ta", 0.1061, 0.3259, 0.1668], ["Ta", 0.925, 0.9567, 0.0768], ["O", 0.8224, 0.8639, 0.1519], ["O", 0.9539, 0.1061, 0.6594], ["Ta", 0.6065, 0.4873, 0.7603], ["Ta", 0.4004, 0.0868, 0.8444], ["O", 0.9958, 0.4379, 0.748], ["O", 0.3897, 0.3745, 0.4287], ["O", 0.1543, 0.9068, 0.3321], ["O", 0.9405, 0.8371, 0.9602], ["O", 0.909, 0.8081, 0.3546], ["O", 0.1074, 0.3478, 0.9768], ["O", 0.4797, 0.796, 0.9992], ["O", 0.2038, 0.2049, 0.1012], ["O", 0.6179, 0.6904, 0.1651], ["Ga", 0.0675, 0.7378, 0.9521], ["Ga", 0.1514, 0.1979, 0.9416], ["O", 0.5065, 0.4758, 0.2177], ["O", 0.6477, 0.6039, 0.6241], ["Ta", 0.0033, 0.9328, 0.3913], ["O", 0.7579, 0.5116, 0.8129], ["Ga", 0.5865, 0.7463, 0.8997], ["O", 0.0904, 0.9601, 0.0891], ["Ga", 0.2363, 0.3154, 0.4589], ["Ga", 0.8977, 0.1708, 0.2802], ["Ga", 0.7608, 0.8113, 0.4086], ["Ga", 0.9095, 0.0972, 0.8133], ["O", 0.6396, 0.0655, 0.5936], ["O", 0.0827, 0.6193, 0.6045], ["O", 0.3397, 0.8834, 0.138], ["O", 0.281, 0.9109, 0.5409], ["Ga", 0.4685, 0.9506, 0.0468], ["O", 0.3303, 0.9431, 0.875], ["O", 0.9501, 0.0231, 0.2555], ["Ga", 0.6149, 0.1456, 0.1952], ["Ga", 0.3598, 0.7819, 0.5786], ["O", 0.0229, 0.1125, 0.92]]}, "run_times": ["r²SCAN and HSE06 on the channel in our DFT code, 2 runs (3 to 12 atoms): 22 to 28 s each on 16 vCPUs (AMD EPYC, Intel Xeon).", "melt, quench and vibrations of the glass with PET-MAD, 6 runs (119 atoms): 1,304 to 4,100 s each on 4 vCPUs (AMD EPYC, Intel Xeon).", "r²SCAN relaxation of the glass in our DFT code, 6 runs (119 atoms): 457 to 924 s each on 16 vCPUs (AMD EPYC, Intel Xeon).", "levels of the glass in our DFT code, once with HSE06 and twice with dielectric-dependent PBE0, 6 runs (119 atoms): 410 to 1,255 s each on 16 vCPUs (AMD EPYC, Intel Xeon).", "melt and quench of the film with PET-MAD, 16 runs (136 atoms): 1,053 to 2,653 s each on 4 vCPUs (AMD EPYC, Intel Xeon).", "relaxation of the sheet on the film with PET-MAD and D3, 16 runs (172 atoms): 337 to 1,108 s each on 4 vCPUs (AMD EPYC, Intel Xeon).", "r²SCAN+rVV10 relaxation of the stack in our DFT code, 16 runs (172 atoms): 67 to 192 s each on 16 vCPUs (AMD EPYC, Intel Xeon)."]}